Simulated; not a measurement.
{"formula": "Sr2Ni4SbAs3", "space_group": "P-4m2", "property": "optical response and colour of a metal", "method": {"name": "r²SCAN", "program": "dft", "known_error": "In our tests on 21 metals, its reflectance near 633 nm missed the measured one by 4 percentage points in the median, but by 19 to 28 in copper, TiN and AuAl₂, and in an earlier test by 38 in VN."}, "notes": ["The spectrum is that of independent particles, without local fields or spin–orbit coupling. The free electrons' damping isn't calculated, but taken as 0.1 eV. The transitions between bands are smeared by 0.1 eV, and their lifetimes, which would smooth peaks and dips, are left out.", "A reflectance is a flat surface's at normal incidence, and the colour is that of its mirror reflection in daylight. They and ε are means over polarisations. The film is free-standing and has that mean ε, and the sunlight is AM1.5G. The sphere is far smaller than the wavelength, and a value for a range is a mean over photon energy. The dip is the lowest clear local minimum from 390 to 750 nm, and its place is only rough.", "The lowest plasmon is taken as the first energy at which ε₁ rises through zero with an ε₂ under 2, or under 5 if that zero is sharp. The strongest peak of energy loss can lie far higher. Over 8 eV ε₁ often grazes zero, so the plasmon can be many eV wide, and another zero could have counted. Its energy hasn't been tested against measurement."], "values": {"unscreened_plasma_energy_of_free_electrons_eV": 3.73, "least_unscreened_plasma_energy_over_polarisations_eV": 2.38, "polarisation_of_plasmon_and_onset": "across c", "lowest_plasmon_eV": 15.16, "interband_onset_eV": null, "reflectance_percent": {"450 nm": 29, "550 nm": 40, "633 nm": 48, "650 nm": 50}, "permittivity_at_633_nm": {"ε1": -3.1, "ε2": 8.7}, "dip_in_reflectance": {"wavelength_nm": 480, "reflectance_percent": 26}, "interband_ε2": {"0.5 eV": 61, "0.75 eV": 38, "1 eV": 27, "1.25 eV": 16, "1.5 eV": 12, "2 eV": 8.3, "3 eV": 7.3, "5 eV": 7.2}, "plasmonic_quality_−ε1/ε2_at_633_nm": 0.36, "colour_CIELAB": {"L*": 69, "a*": 6, "b*": 15, "C*": 16}, "sunlight_absorbed_by_an_opaque_piece_percent": 45, "daylight_through_a_10_nm_film_percent": 51, "width_of_hyperbolic_range_eV": 0.0, "absorption_of_a_small_sphere_in_water_um2_per_um3": {"400 to 700 nm": 24, "700 to 1350 nm": 8.5}, "mean_interband_ε2_from_800_to_2500_nm": 28}, "structure": {"cell": {"a": 4.289, "c": 9.808}, "sites": [["Sr", "2g", 0, 0.5, 0.2383], ["Ni", "1a", 0, 0, 0], ["Ni", "1b", 0.5, 0.5, 0], ["Ni", "2g", 0, 0.5, 0.6312], ["Sb", "1c", 0.5, 0.5, 0.5], ["As", "1d", 0, 0, 0.5], ["As", "2g", 0, 0.5, 0.8786]], "relaxed_in": "r²SCAN", "starting_structure": "a calculated one from the Alexandria database"}, "ground_state": {"method": "r²SCAN", "program": "dft", "energy_above_hull_meV_per_atom": 69, "magnetic_order": "none"}, "notes_on_the_results": {"notes": ["The free electrons' plasma energy is 3.73 eV (4.2 across c and 2.4 along c). The plasmon is given for light polarised across c, where the crystal conducts best. That polarisation's ε₁ first rises through zero at 2.41 eV, but with an ε₂ of 6.5 that is too damped to count as a plasmon. The lowest zero that is sharp, or has little loss, is the plasmon at 15.16 eV.", "Up to 8 eV, the mean ε₂ of the transitions between bands has local peaks of 11 at 3.8 eV and 9.0 at 6.5 eV. For light polarised across c, the ε₂ of the transitions between bands is already over 1 at 0.3 eV, the lowest energy that is looked at, so no onset is given. A clear window, in which it stays under 1 just above the plasmon, is looked for only where the plasmon lies under 5 eV.", "At 633 nm, by axis, ε is −4.2 + 9.7i across c and −0.98 + 6.5i along c. Depending on the polarisation, it reflects 53% across c and 39% along c, a contrast of 14 points.", "Between 0.5 and 5 eV, a small sphere of it in water absorbs with its most prominent peak at 2.32 eV, where its cross-section for each volume is 32 μm² per μm³ and ε is −0.03 + 5.0i for the polarisation that absorbs most. By 5 eV that cross-section has risen further, to 61. The sphere's plasmon needs ε₁ near −3.5 and a small ε₂.", "From 4.18 eV to 4.91 eV, ε₁ is negative for one polarisation and positive for another, and that is the widest of several such stretches. But to count as hyperbolic it has to be larger in size than ε₂ in both, and no such range is 0.05 eV wide. Within that stretch it comes nearest at 4.56 eV, where ε is −0.74 + 8.1i across c and 1.7 + 10i along c."]}, "run_times": {"this_property": ["r²SCAN single point with independent-particle optics (10 atoms, 294 k-points, 147-point k-mesh for the optics, 162 bands, k·p interpolation between the k-points): 2.2 min on 4 vCPUs (Intel Xeon)."]}}